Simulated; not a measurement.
{"formula": "NiPdSi2", "space_group": "Pmc2_1", "property": "Bader charges", "method": {"name": "r²SCAN, with Bader's analysis of the density", "program": "our DFT code", "known_error": "In our tests on over 100 crystals, our DFT code's and VASP's mean charges of an element differed by 0.01 e in the median, and by about 0.3 e at most, in perchlorates, where our DFT code's match a calculation with all the electrons."}, "notes": ["Sites are numbered by element in the order of the structure's list, and are given only where an element's atoms differ by 0.05 e or more.", "A Bader charge is not an oxidation state: in a salt it's usually smaller, and in an alloy it also counts how the atoms share the space.", "Our own script averages the atoms' charges, and gives any maximum of the density on a bond between two like atoms of a non-metal or metalloid to those atoms.", "Electrons between the atoms, as in an electride, count as an atom's unless the density has a maximum there."], "values": {"mean_charges_e": {"Ni": -0.47, "Pd": -0.65, "Si": 0.56}, "charges_of_unlike_sites_e": {"Si1": 0.59, "Si2": 0.53}, "mean_basin_volumes_Å3": {"Ni": 12.2, "Pd": 16.6, "Si": 12.2}}, "structure": {"cell": {"a": 3.366, "b": 5.888, "c": 5.375}, "sites": [["Ni", "2a", 0, 0.0548, 0], ["Pd", "2b", 0.5, 0.4339, 0.0076], ["Si", "2a", 0, 0.3046, 0.3309], ["Si", "2b", 0.5, 0.1519, 0.6854]], "relaxed_in": "r²SCAN", "starting_structure": "a calculated one from the Materials Project"}, "ground_state": {"method": "r²SCAN", "program": "our DFT code", "energy_above_hull_meV_per_atom": 29, "magnetic_order": "none"}, "run_times": {"this_property": ["Our DFT code, r²SCAN single point with Bader charges (8 atoms, 840 k-points): 44 s on 4 vCPUs (AMD EPYC)."]}}